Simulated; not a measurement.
{"film": "borophosphosilicate glass with three B and two P to 14 Si", "gas": "Ar", "method": "Plane-wave PAW DFT in VASP 6.6.1, at Γ, in fixed periodic cells with one neutral molecule or atom of the gas. The learned potential PET-MAD-S 1.6, with D3, proposed the sites and paths, and chose the optimiser's steps. Any structure here was then relaxed on r²SCAN+rVV10's own forces, with a cutoff of 400 eV and VASP's standard PAW datasets for most non-metals. Those settings also gave the vibrations, and leave multiple bonds such as N₂'s about 1% too long. Energies are single points at those structures, with more accurate datasets and a cutoff of 600 eV, in r²SCAN+rVV10, rev-vdW-DF2, PBE0-D3(BJ) and r²SCAN. The last lacks long-range dispersion, and any of them may prefer another site or path than the first's. Spin is assumed to be absent. Energies have no zero-point or thermal term, unless they say so.", "cells": "The film is modelled by 5 periodic cells, with no surface, which were chosen from 12 for a low energy and a wide gap. Each was built from chosen groups, with no dangling bond, by Wooten, Winer and Weaire's bond switching on our own rough springs, at a chosen 2.18 g/cm³, so its chemistry is assumed, and a deposited film has more defects. The learned potential PET-MAD-S 1.6 then relaxed each, with or without a brief anneal, and kept whichever of 40 or more local disturbances lowered it, and r²SCAN+rVV10 relaxed it to zero stress. This case tried 5 of them, with their atoms relaxed again in VASP.", "check_against_measurements": "This case has no verdict of its own. r²SCAN+rVV10's medians, with zero-point energy, were compared with measurements by marks that were set beforehand. For He, Ne, H₂, O₂, Ar and N₂ in plain, melt-quenched amorphous SiO₂ they're 0.07 eV from silica glass's heats of solution on average, and five bind too strongly. That passes the mark of 0.1 eV, but is 64% of their mean size, so it shows little more than that they're small. SiO₂ of ordinary density that was built by bond switching does the same.", "known_errors": "These are in r²SCAN+rVV10, with percentages of the values' mean size. A case's cells scatter by 0.12 eV (33%) on average, as a standard deviation, so a median of five is itself rough. In cells of 22 films, nearly all of light elements, eight k-points, relaxing at the final settings, or single points in a second code (our DFT code) each moved the value by at most 0.006 eV (under 2%) on average, as did eight copies of the cell with one molecule, in the learned potential. A harder search from another seed found a site more than 0.05 eV lower in 1 of 30 cells, by 0.38 eV (57% of that one).", "film_alone": {"atoms_in_a_cell": {"Si": 28, "B": 6, "P": 4, "O": 75}, "density_g_per_cm3": 2.26, "median_gap_at_Γ_eV": {"r²SCAN+rVV10": 5.76, "rev-vdW-DF2": 5.02, "PBE0-D3(BJ)": 7.77, "r²SCAN": 5.89}}, "definitions": "A cell's energy of solution is that of moving one molecule or atom from the vacuum to the lowest site found in that cell, and is negative where it binds. The gas has to stay whole, with no new covalent bond, though it may bind to a metal's ion, and H₂O, NH₃, HF and H₂ to any cation. The potential relaxed it from dozens of starts in each cell, and r²SCAN+rVV10 from the lowest few of those. A real film also has rare sites that cells so small lack, which could hold the first of a gas more tightly. The gas's vibrations are harmonic, with the film held. One whose force constant is negative or under 0.05 eV/Å² is listed as soft, and is raised to that wherever it's used. The film's strain energy is that of its atoms as they stand, with the gas taken away, minus the relaxed film's. Two of the film's atoms count as bonded up to 0.33 Å beyond their covalent radii's sum, but not a metal to a metal, Si or Ge, nor two cations that only share an edge. A bond is listed as broken or made only if their distance also changes by more than 0.5 Å.", "cells_with_a_value": 5, "median_energy_of_solution_eV": {"r²SCAN+rVV10": -0.25, "rev-vdW-DF2": -0.18, "PBE0-D3(BJ)": -0.18, "r²SCAN": -0.03}, "methods_with_dispersion_agree": {"on_the_sign": true, "spread_eV": 0.07, "as_a_percent_of_r²SCAN+rVV10's": 28}, "r²SCAN+rVV10's_median_with_the_gas's_zero-point_energy_eV": -0.24, "by_cell": {"cell 1": {"energy_above_the_free_gas_eV": {"r²SCAN+rVV10": -0.18, "rev-vdW-DF2": -0.16, "PBE0-D3(BJ)": -0.13, "r²SCAN": 0.03}, "r²SCAN+rVV10": {"zero-point_energy_above_the_free_gas's_eV": 0.01, "gas's_wavenumbers_per_cm": [50, 80, 90], "nearest_contacts_Å": "Ar···O 3.09, Ar···O 3.18, Ar···O 3.20, Ar···O 3.22, Ar···O 3.22, Ar···O 3.29", "gas's_Bader_charge": 0.0, "from_its_centre_to_the_untouched_film's_nearest_atom_Å": 2.93, "film's_largest_move_Å": "O 1.07", "film's_strain_energy_eV": 0.05, "part_of_that_which_stays_once_the_film_is_relaxed_without_the_gas_eV": 0.04, "film's_bonds_changed": "none", "film's_atoms_within_4_Å_of_that_centre": "O 1.87 -2.42 -0.42; O 2.12 2.18 0.91; O -3.20 0.08 -0.06; O -0.75 0.95 2.98; O -2.03 -0.58 -2.43; O 1.53 2.47 -1.53; O -0.32 -3.44 0.04; O 1.81 0.59 3.02; O 0.31 -2.89 -2.21; P 2.00 3.14 -0.33; P 0.89 -3.53 -0.93; Si -3.42 -0.39 -1.62; Si 0.43 0.21 3.79; O -0.05 0.49 -3.83; P -3.57 0.07 1.46; O 3.73 -0.54 -0.96; O -3.05 -1.03 2.25; O -3.10 1.48 1.98; Si 2.70 1.75 2.36"}}, "cell 2": {"energy_above_the_free_gas_eV": {"r²SCAN+rVV10": -0.25, "rev-vdW-DF2": -0.23, "PBE0-D3(BJ)": -0.21, "r²SCAN": -0.05}, "r²SCAN+rVV10": {"zero-point_energy_above_the_free_gas's_eV": 0.01, "gas's_wavenumbers_per_cm": [20, 30, 90], "nearest_contacts_Å": "Ar···O 3.17, Ar···O 3.25, Ar···O 3.37, Ar···O 3.38, Ar···O 3.41, Ar···B 3.47", "gas's_Bader_charge": 0.0, "from_its_centre_to_the_untouched_film's_nearest_atom_Å": 3.09, "film's_largest_move_Å": "O 0.08", "film's_strain_energy_eV": 0.0, "film's_bonds_changed": "none", "film's_atoms_within_4_Å_of_that_centre": "O -0.43 -2.03 2.39; O 0.31 1.84 -2.66; O -0.70 3.23 -0.64; O 2.89 -1.39 1.06; O -0.08 -1.04 -3.25; B 1.64 1.96 -2.34; O -2.37 0.29 -2.71; O -0.29 3.10 1.94; B 0.18 -1.42 3.43; Si -0.69 3.05 -2.23; O 2.58 1.05 -2.75; O 1.53 -1.28 3.37; O 2.00 3.06 -1.59; O 1.84 -2.59 -2.41; Si -1.57 -3.07 2.00"}}, "cell 3": {"energy_above_the_free_gas_eV": {"r²SCAN+rVV10": -0.26, "rev-vdW-DF2": -0.17, "PBE0-D3(BJ)": -0.17, "r²SCAN": -0.02}, "r²SCAN+rVV10": {"zero-point_energy_above_the_free_gas's_eV": 0.02, "gas's_wavenumbers_per_cm": [60, 90, 100], "nearest_contacts_Å": "Ar···O 3.14, Ar···O 3.16, Ar···O 3.17, Ar···O 3.22, Ar···O 3.22, Ar···O 3.23", "gas's_Bader_charge": 0.0, "from_its_centre_to_the_untouched_film's_nearest_atom_Å": 3.11, "film's_largest_move_Å": "O 0.06", "film's_strain_energy_eV": 0.01, "film's_bonds_changed": "none", "film's_atoms_within_4_Å_of_that_centre": "O -0.67 -2.21 -2.12; O -0.50 -0.14 3.12; O -1.79 2.60 -0.25; O 2.62 -0.53 -1.78; O 0.17 2.47 -2.06; O 2.12 -2.22 1.01; O 0.04 2.32 2.35; Si -0.50 3.35 -0.88; O -2.81 -0.69 -1.98; O -2.35 -1.68 2.01; O 0.11 -3.57 0.02; O -3.54 -0.11 0.54; Si -1.10 -1.62 3.09; O -0.02 -2.67 2.51; Si 0.95 -3.27 1.36; O 0.68 3.61 0.19; O 2.53 2.20 1.51; Si 1.22 3.15 1.63; O 3.30 1.56 -0.92; Si 0.25 -3.42 -1.58; Si -0.13 1.34 3.63; B 3.36 0.60 -1.89; O 3.77 -0.14 1.02; Si 3.19 -1.38 1.87; Si 3.65 1.42 0.65; Si -2.13 -1.95 -2.76"}}, "cell 4": {"energy_above_the_free_gas_eV": {"r²SCAN+rVV10": -0.23, "rev-vdW-DF2": -0.18, "PBE0-D3(BJ)": -0.18, "r²SCAN": -0.03}, "r²SCAN+rVV10": {"zero-point_energy_above_the_free_gas's_eV": 0.01, "gas's_wavenumbers_per_cm": [30, 60, 90], "nearest_contacts_Å": "Ar···O 3.09, Ar···O 3.23, Ar···O 3.24, Ar···O 3.29, Ar···O 3.37, Ar···O 3.55", "gas's_Bader_charge": 0.0, "from_its_centre_to_the_untouched_film's_nearest_atom_Å": 3.01, "film's_largest_move_Å": "O 0.09", "film's_strain_energy_eV": 0.0, "film's_bonds_changed": "none", "film's_atoms_within_4_Å_of_that_centre": "O 0.13 2.04 -2.32; O -0.95 -2.99 -0.76; O 1.83 -1.47 2.24; O -1.02 1.75 2.59; O -0.42 -0.77 3.25; O -1.77 -2.61 1.64; O -3.04 -1.43 -1.35; B -1.59 2.73 1.81; O -2.44 1.62 -2.16; O 2.57 1.33 -2.23; Si -1.52 0.39 3.34; P -1.07 -3.48 0.70; P 1.65 2.45 -2.26; Si -2.13 -2.64 -1.85; O -2.89 -0.07 2.68; O 0.45 -3.80 0.99; Si 0.83 -1.72 3.46; O -2.81 2.53 1.21; O 1.71 3.42 -1.04"}}, "cell 5": {"energy_above_the_free_gas_eV": {"r²SCAN+rVV10": -0.26, "rev-vdW-DF2": -0.2, "PBE0-D3(BJ)": -0.19, "r²SCAN": -0.05}, "r²SCAN+rVV10": {"zero-point_energy_above_the_free_gas's_eV": 0.01, "gas's_wavenumbers_per_cm": [50, 60, 100], "nearest_contacts_Å": "Ar···O 3.19, Ar···O 3.26, Ar···O 3.30, Ar···O 3.33, Ar···O 3.37, Ar···O 3.39", "gas's_Bader_charge": 0.0, "from_its_centre_to_the_untouched_film's_nearest_atom_Å": 3.1, "film's_largest_move_Å": "O 0.09", "film's_strain_energy_eV": 0.0, "film's_bonds_changed": "none", "film's_atoms_within_4_Å_of_that_centre": "O 1.82 1.59 -2.08; O -0.34 -1.12 3.04; O -2.34 -2.25 0.57; O -2.25 0.58 2.38; O 2.59 -2.11 0.43; O -3.31 -0.36 -0.63; O 3.20 -0.10 -1.16; B 2.53 0.46 -2.25; O -0.29 3.08 -1.54; O 0.48 3.33 0.95; O -2.05 -2.11 -1.99; P -2.91 -1.86 -0.85; Si 0.53 2.35 -2.72; O 1.08 2.13 2.83; O -0.44 1.30 -3.46; Si -1.47 -0.09 3.62; B -2.68 1.85 2.17; Si 3.44 -1.69 -0.90"}}}, "run_times": ["r²SCAN+rVV10 relaxation and vibrations of the free gas, in VASP (1 atoms): 98 s on 16 vCPUs (Intel Xeon).", "single points in r²SCAN+rVV10, then rev-vdW-DF2, then r²SCAN, then PBE0-D3(BJ), in VASP, 16 runs (1 to 114 atoms): 177 to 1,873 s each on 16 vCPUs (AMD EPYC, Intel Xeon).", "r²SCAN+rVV10 relaxation of the film alone, in VASP, 11 runs (113 atoms): 267 to 2,993 s each on 16 vCPUs (AMD EPYC, Intel Xeon).", "the search for sites and paths with the learned potential PET-MAD-S 1.6, 5 runs (114 atoms): 939 to 3,801 s each on 16 vCPUs (AMD EPYC, Intel Xeon).", "r²SCAN+rVV10 relaxation of the gas at a site, in VASP, 16 runs (114 atoms): 176 to 568 s each on 16 vCPUs (AMD EPYC, Intel Xeon).", "r²SCAN+rVV10 search for the saddle at a top, in VASP, 15 runs (114 atoms): 352 to 770 s each on 16 vCPUs (AMD EPYC, Intel Xeon).", "r²SCAN+rVV10 relaxations from both sides of the highest top, in VASP, 5 runs (114 atoms): 828 to 2,181 s each on 16 vCPUs (AMD EPYC, Intel Xeon).", "single points in r²SCAN+rVV10, in VASP, 10 runs (113 atoms): 272 to 589 s each on 16 vCPUs (AMD EPYC, Intel Xeon).", "r²SCAN+rVV10 vibrations of the gas in the held film, in VASP, 10 runs (114 atoms): 411 to 759 s each on 16 vCPUs (AMD EPYC, Intel Xeon)."]}